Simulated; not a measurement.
{"step": "Si3H8* + I* → SiH3SiH2SiH2* + HI*", "face": "ZrSi₂(021)", "about": "Part of a network of reactions for the thermal atomic layer deposition of ZrSi2 on itself. The slab was cut from the crystal at rev-vdW-DF2's lattice (a = 3.698, b = 14.789, c = 3.674 Å), and is 8.9 Å thick, with its lowest 56% of atoms held and Si outermost. In rev-vdW-DF2 it had the lowest surface energy, by only 2.8%, of 36 endings of 9 low-index faces that aren't polar, each in its smallest cell, at chemical potentials midway between those of the film's equilibria with its two neighbouring solids. In rev-vdW-DF2's tests of this slab with Cl, CO and an adatom, a finer k-mesh than the energies' moved an energy of adsorption by up to 0.02 eV (1.3%), a wider cell (where the site was the same) by 0.03 eV (2.3%), and more held layers by 0.10 eV (7.1%), where the percentages are of those energies' mean size. By rev-vdW-DF2's static energies this ending would take up more Si even at the film's Si-poor limit, so a lone fragment here binds to a face that would probably be partly covered.", "method": "Plane-wave PAW DFT in our DFT code. rev-vdW-DF2 made the structures and vibrations, from starts that learned potentials proposed, and r²SCAN+rVV10, optB88-vdW and RPBE are single points on those structures. optB88-vdW is close kin to rev-vdW-DF2, so their agreement shows little, and RPBE has no dispersion, so it binds large fragments too weakly. A star marks what is adsorbed. Each fragment is alone in its cell on a clean face, where a film that grows is crowded and rough. Energies are electronic, with no zero-point energy unless they say so. The slab is Zr18Si36, with its lowest 30 atoms held, in a cell of 0.92 nm² by 27.5 Å, with a dipole correction. Its k-mesh is 2×2 shifted for structures and 3×3 for energies, which are extrapolated from a Gaussian smearing of 0.2 eV. Each energy had a search for lower electronic states. rev-vdW-DF2's also tested for a magnet, and the other methods have spin only where it found one. Wavenumbers are with the slab held still, so by the reduced mass the stretch of a bond to one of its atoms is too low, by up to about half where that atom is much the lighter. Reactants and products are each at their lowest found, and apart, from runs that aren't among those timed here. For a metal complex that any cycle doses, a whole silane, H2, O2, O3 and N2O, that is only among the forms in which it lands from the gas. Atoms count as bonded within 1.22 times the sum of their covalent radii plus 0.1 Å, and hollows of different stacking aren't told apart.", "search": "The learned potential PET-MAD began 36 scans and 80 guesses with the bonds half made, and refined the lowest, which it also tried at 24 other places. Another learned potential climbed from 32 copies of the lowest tops. DFT tried 1 of the lowest paths, and a lower one may exist. Moves between sites and conformers are taken to be faster than the step. One calculator jumped between all these structures, which is the likely cause of any warning on its trajectory's energy.", "known_errors": ["Against 15 barriers of small molecules on Ru, Rh, Ir and NiAl, derived from measurements (three are those of functionals that match molecular beams, one of them RPBE), the mean absolute error was 0.41 eV (46% of the mean size) in rev-vdW-DF2, 0.50 (55%) in r²SCAN+rVV10, 0.35 (39%) in optB88-vdW and 0.16 (18%) in RPBE. On average rev-vdW-DF2 put the 7 from the gas 0.56 eV (77%) too low, the 5 splittings on the surface 0.29 eV (31%) too low and the 3 recombinations 0.28 eV (22%) too high. In rev-vdW-DF2, 29 differences between them of over 0.2 eV (0.87 on average) were 58% off, and 86% had the right sign. So rev-vdW-DF2 missed our pass mark (0.2 eV and 25%, with differences under 50% off and 85% right in sign). RPBE met it. Trends between faces are barely tested. No measured case had a halogen, a precursor or a large ligand, or was on Mo or a silicide.", "A random 162 steps were searched again on PET-MAD alone, about three times as hard and from another seed. In rev-vdW-DF2 its top was over 0.1 eV lower (about 14% of a typical barrier) in 24, and that much higher in 11. Only 10 of the lower ones were converged saddles that lead to the products, and those were at most 0.5 eV lower.", "As a test of the program alone, VASP made r²SCAN+rVV10 single points on the same structures for 1099 steps of smaller fragments without spin. Its barriers differed from our DFT code's by a mean 0.004 eV (0.6% of their mean size), and by at most 0.03."], "outcome": "The top is a saddle that was converged on DFT's forces, with a negative curvature along its mode. DFT relaxations from its two sides gave the structures before and after it. Those could stop at 0.05 eV/Å, so either may be a shelf and no true minimum.", "top_above_the_reactants_eV": {"rev-vdW-DF2": 1.46, "r²SCAN+rVV10": 1.59, "optB88-vdW": 1.54, "RPBE": 1.58, "range": "0.13 eV, 8% of their mean size (0.13 eV without RPBE)"}, "reaction_energy_eV": {"rev-vdW-DF2": 0.55, "r²SCAN+rVV10": 0.58, "optB88-vdW": 0.6, "RPBE": 0.51, "range": "0.09 eV, 16% of their mean size (0.05 eV without RPBE)", "signs": "agree"}, "rates": {"about": "By transition-state theory, at kT/h over the highest in free energy of the top and the two sides, with no tunnelling, diffusion or count of equivalent paths. Where two fragments meet, a constant is per site, and is to be multiplied by both coverages. The adsorbate's atoms vibrate harmonically on a rigid slab, with imaginary modes and those under 50 cm⁻¹ raised to that, which understates the entropy of what is loosely bound.", "°C": [200, 300, 400], "forward": {"rev-vdW-DF2_zero_point_change_to_the_top_eV": -0.11, "rev-vdW-DF2_prefactor_over_the_top_at_300_°C_per_s": "2.0e+12", "log10_rate_constant_per_s": {"rev-vdW-DF2": [-2.1, 0.5, 2.3], "r²SCAN+rVV10": [-3.4, -0.6, 1.3], "optB88-vdW": [-2.9, -0.2, 1.7], "RPBE": [-3.4, -0.6, 1.4], "range": [1.3, 1.1, 1.0], "range_without_RPBE": [1.3, 1.1, 1.0]}}, "backward": {"rev-vdW-DF2_zero_point_change_to_the_top_eV": -0.07, "rev-vdW-DF2_prefactor_over_the_top_at_300_°C_per_s": "4.0e+12", "log10_rate_constant_per_s": {"rev-vdW-DF2": [3.6, 5.2, 6.3], "r²SCAN+rVV10": [2.6, 4.4, 5.6], "optB88-vdW": [3.3, 5.0, 6.1], "RPBE": [1.9, 3.8, 5.1], "range": [1.7, 1.4, 1.2], "range_without_RPBE": [1.0, 0.8, 0.7]}}}, "in_rev-vdW-DF2": {"apart": {"Si3H8*": "Si to 1 Zr (×2); H to 1 Zr (×2)", "I*": "I to 1 Si and 1 Zr", "HI*": "I to 1 Zr", "SiH3SiH2SiH2*": "Si to 1 Si and 1 Zr; H to 1 Zr (×2); Si to 1 Zr"}, "along_the_path": {"before": {"eV_against_the_top_on_the_structures_mesh": -1.19, "parting_Si1–H2_Å": 1.49, "forming_H2–I12_Å": 5.22, "bonded": "H to 1 Zr; I to 1 Si and 1 Zr"}, "top": {"eV_against_the_top_on_the_structures_mesh": 0.0, "parting_Si1–H2_Å": 2.45, "forming_H2–I12_Å": 1.79, "bonded": "Si to 1 Si and 1 Zr; H to 1 Zr; I to 1 Si and 1 Zr"}, "after": {"eV_against_the_top_on_the_structures_mesh": -0.03, "parting_Si1–H2_Å": 3.07, "forming_H2–I12_Å": 1.73, "bonded": "Si to 1 Si and 1 Zr; H to 1 Zr; I to 1 Si and 1 Zr"}}, "at_the_top": {"bonds_to_the_slab_Å": {"Si1–Si(s)": [2.38], "Si1–Zr(s)": [3.0], "H4–Zr(s)": [2.06], "I12–Zr(s)": [2.97], "I12–Si(s)": [2.99]}, "own_bonds_Å": {"Si1–H3": 1.51, "Si1–H4": 1.59, "Si1–Si5": 2.38, "Si5–H6": 1.49, "Si5–H7": 1.51, "Si5–Si8": 2.36, "Si8–H9": 1.5, "Si8–H10": 1.52, "Si8–H11": 1.49, "H2–I12": 1.79}, "bader_charge_e": -0.39, "bader_charges_e": {"Si1": 1.09, "Si5": 1.34, "Si8": 1.85, "I12": -0.06}, "work_function_eV": {"clean": 4.95, "with_it": 4.48}, "d_band_centre_of_the_bonded_atoms_when_clean_eV": 1.3, "largest_move_of_a_slab_atom_Å": 0.2, "wavenumbers_cm-1": "145i 44 51 61 78 91 113 125 169 199 213 274 343 373 436 450 462 472 490 607 640 658 725 807 833 878 885 1114 1177 1578 1960 2061 2082 2117 2146 2164", "structure_Å": "Si1 0.00 0.00 1.65; H2 2.03 -1.10 2.46; H3 -0.23 1.26 2.44; H4 -1.31 0.12 0.75; Si5 -0.67 -1.84 3.00; H6 0.24 -3.02 2.99; H7 -0.70 -1.31 4.41; Si8 -2.88 -2.54 2.56; H9 -3.25 -3.69 3.46; H10 -3.10 -3.08 1.16; H11 -3.85 -1.43 2.75; I12 3.06 -2.39 1.76; Zr(s) -0.81 -0.17 -1.23; Si(s) 1.74 0.44 0.09; Zr(s) 2.17 -2.14 -1.06; Si(s) 4.42 -3.72 -0.55"}}, "notes": ["Si3H8* is taken as it lands from the gas, with no full bond from its Si to the slab. A form with one may be much lower, and may be the one in which it lands on another face."], "doubts": ["Some of these results are doubtful; see the notes after them."], "notes_on_the_results": {"doubts": ["Si3H8* has a pose 0.45 eV lower in rev-vdW-DF2 that counts as broken, though its Si–Si distance is only 3.06 Å, so its energy depends on where a bond is taken to end."]}, "run_times": ["a search for a fragment's poses with the learned potential PET-MAD (65 atoms): 460 s on 16 vCPUs (Intel Xeon).", "a search for a step's saddles with the learned potential PET-MAD (66 atoms): 2,233 s on 16 vCPUs (AMD EPYC).", "rev-vdW-DF2 search for a saddle and its ends in our DFT code, with the learned potential PET-MAD choosing the steps (66 atoms): 394 s on 16 vCPUs (Intel Xeon).", "rev-vdW-DF2 relaxation of a slab in our DFT code (54 atoms): 18 s on 16 vCPUs (AMD EPYC).", "rev-vdW-DF2 single point on a slab in our DFT code, with a search for lower electronic states, 3 runs (54 to 66 atoms): 10 to 330 s each on 16 vCPUs (AMD EPYC, Intel Xeon).", "r²SCAN+rVV10 single point on a slab in our DFT code, with a search for lower electronic states, 2 runs (54 to 66 atoms): 121 to 227 s each on 16 vCPUs (Intel Xeon).", "optB88-vdW single point on a slab in our DFT code, with a search for lower electronic states, 2 runs (54 to 66 atoms): 49 to 75 s each on 16 vCPUs (AMD EPYC, Intel Xeon).", "RPBE single point on a slab in our DFT code, with a search for lower electronic states, 2 runs (54 to 66 atoms): 31 to 42 s each on 16 vCPUs (AMD EPYC, Intel Xeon).", "searches for saddles and their ends with a learned potential, and not DFT (66 atoms): 39 s on one shared H100.", "rev-vdW-DF2 force constants of an adsorbate by finite differences in our DFT code, 2 runs (66 atoms): 320 to 323 s each on 16 vCPUs (Intel Xeon)."]}